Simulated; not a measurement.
{"formula": "MgTa2Ru3", "space_group": "P4/mmm", "property": "optical response and colour of a metal", "method": {"name": "r²SCAN", "program": "dft", "known_error": "In our tests on 21 metals, its reflectance near 633 nm missed the measured one by 4 percentage points in the median, but by 19 to 28 in copper, TiN and AuAl₂, and in an earlier test by 38 in VN."}, "notes": ["The spectrum is that of independent particles, without local fields or spin–orbit coupling. The free electrons' damping isn't calculated, but taken as 0.1 eV. The transitions between bands are smeared by 0.1 eV, and their lifetimes, which would smooth peaks and dips, are left out.", "A reflectance is a flat surface's at normal incidence, and the colour is that of its mirror reflection in daylight. They and ε are means over polarisations. The film is free-standing and has that mean ε, and the sunlight is AM1.5G. The sphere is far smaller than the wavelength, and a value for a range is a mean over photon energy.", "The lowest plasmon is taken as the first energy at which ε₁ rises through zero with an ε₂ under 2, or under 5 if that zero is sharp. The strongest peak of energy loss can lie far higher. Over 8 eV ε₁ often grazes zero, so the plasmon can be many eV wide, and another zero could have counted. Its energy hasn't been tested against measurement."], "structure": {"cell": {"a": 3.15, "c": 9.433}, "sites": [["Mg", "1a", 0, 0, 0], ["Ta", "2g", 0, 0, 0.3254], ["Ru", "1d", 0.5, 0.5, 0.5], ["Ru", "2h", 0.5, 0.5, 0.1794]], "relaxed_in": "r²SCAN", "starting_structure": "a calculated one from the Alexandria database"}, "values": {"unscreened_plasma_energy_of_free_electrons_eV": 2.5, "least_unscreened_plasma_energy_over_polarisations_eV": 1.23, "polarisation_of_plasmon_and_onset": "across c", "lowest_plasmon_eV": 16.79, "interband_onset_eV": null, "reflectance_percent": {"450 nm": 54, "550 nm": 55, "633 nm": 53, "650 nm": 54}, "permittivity_at_633_nm": {"ε1": 16, "ε2": 26}, "interband_ε2": {"0.5 eV": 37, "0.75 eV": 27, "1 eV": 27, "1.25 eV": 26, "1.5 eV": 24, "2 eV": 26, "3 eV": 26, "5 eV": 13}, "colour_CIELAB": {"L*": 79, "a*": -1, "b*": 0, "C*": 1}, "sunlight_absorbed_by_an_opaque_piece_percent": 46, "daylight_through_a_10_nm_film_percent": 15, "width_of_hyperbolic_range_eV": 0.0, "absorption_of_a_small_sphere_in_water_um2_per_um3": {"400 to 700 nm": 7.9, "700 to 1350 nm": 3.1}, "mean_interband_ε2_from_800_to_2500_nm": 27}, "ground_state": {"method": "r²SCAN", "program": "dft", "energy_above_hull_meV_per_atom": 0, "magnetic_order": "none"}, "notes_on_the_results": {"notes": ["The free electrons' plasma energy is 2.50 eV (2.9 across c and 1.2 along c). The plasmon is given for light polarised across c, where the crystal conducts best. That polarisation's ε₁ first rises through zero at 0.53 eV, but with an ε₂ of 50 that is too damped to count as a plasmon. The lowest zero that is sharp, or has little loss, is the plasmon at 16.79 eV.", "For light polarised across c, the ε₂ of the transitions between bands is already over 1 at 0.3 eV, the lowest energy that is looked at, so no onset is given. A clear window, in which it stays under 1 just above the plasmon, is looked for only where the plasmon lies under 5 eV.", "At 633 nm, depending on the polarisation, it reflects 54% across c and 52% along c, a contrast of 2 points.", "The absorption of a small sphere of it in water has no strong, clear peak between 0.5 and 5 eV, but rises to 43 μm² per μm³ by 5 eV. The sphere's plasmon needs ε₁ near −3.5 and a small ε₂.", "From 3.30 eV to 3.74 eV, ε₁ is negative for one polarisation and positive for another, and that is the widest of several such stretches. But to count as hyperbolic it has to be larger in size than ε₂ in both, and no such range is 0.05 eV wide. Within that stretch it comes nearest at 3.52 eV, where ε is −2.5 + 20i across c and 6.0 + 18i along c."]}, "run_times": {"this_property": ["r²SCAN single point with independent-particle optics (6 atoms, 588 k-points, 147-point k-mesh for the optics, 97 bands, k·p interpolation between the k-points): 48 s on 4 vCPUs (AMD EPYC)."]}}